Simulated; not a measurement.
{"series": "Ir(EtCp)* → Ir(cyclo[C(CHCH3)CHCHCHCH])* + H* (EtCp is ethylcyclopentadienyl, C7H9), on the clean faces of conductors", "what_changes": "the face", "about": "These values are gathered from the members' own records, and the series may have further members that aren't given here. A pair of members is compared in the methods that have both. The methods disagree on it if two put it in opposite orders, each by more than any stated margin, and it's otherwise too close to tell if one is within that margin. Signs are counted likewise. A percentage is null where the mean size is within the margin. Agreement between methods doesn't show that they're right.", "quantities": [{"quantity": "the reaction's energy, in eV", "methods_and_checks": ["Plane-wave PAW DFT. rev-vdW-DF2 made the structures and vibrations, from starts that learned potentials proposed, and r²SCAN+rVV10, optB88-vdW and RPBE are single points on those structures. optB88-vdW is close kin to rev-vdW-DF2, so their agreement shows little, and RPBE has no dispersion, so it binds large fragments too weakly. A star marks what is adsorbed. Each fragment is alone in its cell on a clean face, where a film that grows is crowded and rough. Energies are electronic, with no zero-point energy unless they say so. Against 9 binding energies of H, O and small molecules on Ru, Rh and Ir, derived from measurements, the mean absolute error was 0.33 eV (29% of the mean size) in rev-vdW-DF2, 0.49 (43%) in r²SCAN+rVV10, 0.33 (29%) in optB88-vdW and 0.29 (25%) in RPBE. In rev-vdW-DF2, all of them were too strong. RPBE's error is mostly that of NH₃ and two alkanes, which it binds too weakly or not at all. In rev-vdW-DF2, 7 differences between them of over 0.2 eV (0.61 on average) were 25% off, and 100% had the right sign. So rev-vdW-DF2 missed our pass mark (0.2 eV and 25%, with differences under 50% off and 85% right in sign). Trends between faces are barely tested. No measured case had a halogen, a precursor or a large ligand, or was on Mo or a compound. In all 26 whole reactions that were checked against tabulated enthalpies (of metal halides, carbonyls and RuO₄), all four methods put the way from the gaseous precursor to the film too far uphill, by a mean 1.6 to 1.9 eV a molecule (47% to 57% of the mean size). Their spread doesn't show this error, and how it's shared among the steps is unknown."], "members": [{"member": "Ir(111)", "rev-vdW-DF2": 0.16, "r²SCAN+rVV10": 0.04, "optB88-vdW": 0.23, "RPBE": 0.61}, {"member": "Ir(211)", "note": "Ir(EtCp)* has a ring that lies on the slab, and holds its Ir by only one carbon, so it's well on the way to splitting. Ir(cyclo[C(CHCH3)CHCHCHCH])* has a ring that lies on the slab, and holds its Ir by only one carbon, so it's well on the way to splitting.", "rev-vdW-DF2": -0.89, "r²SCAN+rVV10": -1.03, "optB88-vdW": -0.77, "RPBE": -0.71}, {"member": "IrAl(110)", "rev-vdW-DF2": -0.14, "r²SCAN+rVV10": -0.3, "optB88-vdW": 0.12, "RPBE": 0.34}, {"member": "IrSi(011)", "rev-vdW-DF2": -0.31, "r²SCAN+rVV10": -0.31, "optB88-vdW": -0.25, "RPBE": 0.2}], "agreement": {"margin": 0.05, "all methods but RPBE": {"on_each_member's_sign": {"agree": 2, "disagree": 1, "too_close_to_tell": 1}, "on_each_pair's_order": {"agree": 5, "disagree": 0, "too_close_to_tell": 1}}, "all methods": {"on_each_member's_sign": {"agree": 1, "disagree": 2, "too_close_to_tell": 1}, "on_each_pair's_order": {"agree": 5, "disagree": 0, "too_close_to_tell": 1}}, "r²SCAN+rVV10 against rev-vdW-DF2": {"on_each_member's_sign": {"agree": 3, "disagree": 0, "too_close_to_tell": 1}, "on_each_pair's_order": {"agree": 5, "disagree": 0, "too_close_to_tell": 1}, "mean_difference": -0.105, "mean_absolute_difference_as_percent_of_the_mean_size": 28.0, "mean_absolute_difference_in_changes_between_members_as_percent_of_their_mean_size": 15.1}, "optB88-vdW against rev-vdW-DF2": {"on_each_member's_sign": {"agree": 3, "disagree": 1}, "on_each_pair's_order": {"agree": 6, "disagree": 0}, "mean_difference": 0.128, "mean_absolute_difference_as_percent_of_the_mean_size": 34.0, "mean_absolute_difference_in_changes_between_members_as_percent_of_their_mean_size": 19.6}, "RPBE against rev-vdW-DF2": {"on_each_member's_sign": {"agree": 2, "disagree": 2}, "on_each_pair's_order": {"agree": 6, "disagree": 0}, "mean_difference": 0.405, "mean_absolute_difference_as_percent_of_the_mean_size": 108.0, "mean_absolute_difference_in_changes_between_members_as_percent_of_their_mean_size": 30.7}}}, {"quantity": "the barrier, as the rise from the reactants to the highest of them, the top and the products, in eV", "methods_and_checks": ["Plane-wave PAW DFT. rev-vdW-DF2 made the structures and vibrations, from starts that learned potentials proposed, and r²SCAN+rVV10, optB88-vdW and RPBE are single points on those structures. optB88-vdW is close kin to rev-vdW-DF2, so their agreement shows little, and RPBE has no dispersion, so it binds large fragments too weakly. A star marks what is adsorbed. Each fragment is alone in its cell on a clean face, where a film that grows is crowded and rough. Energies are electronic, with no zero-point energy unless they say so. Against 15 barriers of small molecules on Ru, Rh, Ir and NiAl, derived from measurements (three are those of functionals that match molecular beams, one of them RPBE), the mean absolute error was 0.41 eV (46% of the mean size) in rev-vdW-DF2, 0.50 (55%) in r²SCAN+rVV10, 0.35 (39%) in optB88-vdW and 0.16 (18%) in RPBE. On average rev-vdW-DF2 put the 7 from the gas 0.56 eV (77%) too low, the 5 splittings on the surface 0.29 eV (31%) too low and the 3 recombinations 0.28 eV (22%) too high. In rev-vdW-DF2, 29 differences between them of over 0.2 eV (0.87 on average) were 58% off, and 86% had the right sign. So rev-vdW-DF2 missed our pass mark (0.2 eV and 25%, with differences under 50% off and 85% right in sign). RPBE met it. Trends between faces are barely tested. No measured case had a halogen, a precursor or a large ligand, or was on Mo or a silicide. In all 26 whole reactions that were checked against tabulated enthalpies (of metal halides, carbonyls and RuO₄), all four methods put the way from the gaseous precursor to the film too far uphill, by a mean 1.6 to 1.9 eV a molecule (47% to 57% of the mean size). Their spread doesn't show this error, and how it's shared among the steps is unknown."], "members": [{"member": "Ir(111)", "rev-vdW-DF2": 0.78, "r²SCAN+rVV10": 0.83, "optB88-vdW": 0.81, "RPBE": 0.95}, {"member": "Ir(211)", "note": "Ir(EtCp)* has a ring that lies on the slab, and holds its Ir by only one carbon, so it's well on the way to splitting. Ir(cyclo[C(CHCH3)CHCHCHCH])* has a ring that lies on the slab, and holds its Ir by only one carbon, so it's well on the way to splitting.", "rev-vdW-DF2": 0.54, "r²SCAN+rVV10": 0.5, "optB88-vdW": 0.65, "RPBE": 0.63}, {"member": "IrAl(110)", "rev-vdW-DF2": 0.61, "r²SCAN+rVV10": 0.63, "optB88-vdW": 0.65, "RPBE": 0.8}, {"member": "IrSi(011)", "rev-vdW-DF2": 0.85, "r²SCAN+rVV10": 1.05, "optB88-vdW": 0.81, "RPBE": 1.15}], "agreement": {"margin": 0.05, "all methods but RPBE": {"on_each_member's_sign": {"agree": 4, "disagree": 0}, "on_each_pair's_order": {"agree": 4, "disagree": 0, "too_close_to_tell": 2}}, "all methods": {"on_each_member's_sign": {"agree": 4, "disagree": 0}, "on_each_pair's_order": {"agree": 4, "disagree": 0, "too_close_to_tell": 2}}, "r²SCAN+rVV10 against rev-vdW-DF2": {"on_each_member's_sign": {"agree": 4, "disagree": 0}, "on_each_pair's_order": {"agree": 6, "disagree": 0}, "mean_difference": 0.0575, "mean_absolute_difference_as_percent_of_the_mean_size": 11.2, "mean_absolute_difference_in_changes_between_members_as_percent_of_their_mean_size": 68.2}, "optB88-vdW against rev-vdW-DF2": {"on_each_member's_sign": {"agree": 4, "disagree": 0}, "on_each_pair's_order": {"agree": 4, "disagree": 0, "too_close_to_tell": 2}, "mean_difference": 0.035, "mean_absolute_difference_as_percent_of_the_mean_size": 7.9, "mean_absolute_difference_in_changes_between_members_as_percent_of_their_mean_size": 41.8}, "RPBE against rev-vdW-DF2": {"on_each_member's_sign": {"agree": 4, "disagree": 0}, "on_each_pair's_order": {"agree": 6, "disagree": 0}, "mean_difference": 0.187, "mean_absolute_difference_as_percent_of_the_mean_size": 27.0, "mean_absolute_difference_in_changes_between_members_as_percent_of_their_mean_size": 59.1}}}]}